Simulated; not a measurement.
{"formula": "NaScCl4", "space_group": "Pbcn", "property": "Seebeck coefficient against doping and temperature", "of": {"carriers": "electrons"}, "method": {"name": "Boltzmann equation at a constant relaxation time, on HSE06's bands with spin–orbit coupling, as our own script fitted them to its levels and r²SCAN's", "program": "The DFT code and BoltzTraP2 26.3.1", "known_error": "In our only tests with gaps over 1 eV in r²SCAN, on three oxides and TiCoSb, whose gaps reach 2.2 eV, it fell short of all 14 measured coefficients, typically by a third. Our checks add no k-points between the lines that a note describes, so a value can occasionally be off by several times what they show, above all where many bands cross near an edge, as in a supercell."}, "notes": ["Each mass is that of one parabolic band with as many electrons and the same conductivity or Seebeck coefficient.", "While one sign of carrier conducts, the coefficient depends on how the relaxation time changes with energy, and not on its length. The second set of values has scattering in proportion to the density of states, which in doped crystals missed measurements by more, nearly always falling short, and sometimes had the wrong sign.", "Doping only moves the Fermi level in the static crystal's bands, which is crude at 10²¹ per cm³. Phonon drag and polarons are left out, and whether the crystal can be so doped or so heated isn't calculated.", "The remaining notes are on the crystal's structure and ground state.", "The gap of a halide in r²SCAN+rVV10 is typically 25 to 35% too narrow, by our tests."], "caution": "Some of these results are doubtful; see the notes after them.", "values": {"net_doping_per_cm3": [1e+18, 1e+19, 1e+20, 1e+21], "seebeck_coefficient_microvolt_per_K": {"300 K": [-767, -568, -370, -170], "600 K": [-806, -607, -408, -207], "900 K": [-827, -628, -430, -229]}, "seebeck_coefficient_with_scattering_by_density_of_states_microvolt_per_K": {"300 K": [-738, -539, -340, -141], "600 K": [-791, -593, -394, -195], "900 K": [-821, -623, -424, -225]}, "seebeck_coefficient_by_axis_microvolt_per_K": {"a": {"300 K": [-744, -546, -347, -144], "600 K": [-785, -587, -388, -187], "900 K": [-817, -618, -420, -220]}, "b": {"300 K": [null, null, null, null], "600 K": [null, null, null, null], "900 K": [null, null, null, null]}, "c": {"300 K": [-770, -572, -373, -173], "600 K": [-805, -607, -408, -206], "900 K": [-824, -625, -426, -225]}}, "conductivity_over_relaxation_time_1e18_per_ohm_m_s": {"300 K": [0.0039, 0.039, 0.38, 3.6], "600 K": [0.0026, 0.026, 0.26, 2.4], "900 K": [0.0018, 0.018, 0.18, 1.7]}, "conductivity_over_relaxation_time_by_axis_1e18_per_ohm_m_s": {"a": {"300 K": [0.0023, 0.023, 0.23, 2.0], "600 K": [0.0013, 0.013, 0.13, 1.1], "900 K": [0.00086, 0.0086, 0.086, 0.78]}, "b": {"300 K": [null, null, null, null], "600 K": [null, null, null, null], "900 K": [null, null, null, null]}, "c": {"300 K": [0.0089, 0.089, 0.89, 8.5], "600 K": [0.0061, 0.06, 0.6, 5.6], "900 K": [0.0043, 0.043, 0.42, 4.0]}}, "fermi_level_above_the_conduction_band_bottom_eV": {"300 K": [-0.17, -0.12, -0.05, 0.01], "600 K": [-0.4, -0.28, -0.16, -0.04], "900 K": [-0.64, -0.46, -0.28, -0.1]}, "conductivity_mass_in_electron_masses": {"300 K": [7.3, 7.3, 7.3, 7.7], "600 K": [11, 11, 11, 12], "900 K": [15, 15, 15, 16]}, "seebeck_mass_in_electron_masses": {"300 K": [8.3, 8.3, 8.2, 7.3], "600 K": [5.6, 5.6, 5.6, 5.1], "900 K": [4.4, 4.4, 4.4, 4.1]}, "highest_power_factor_over_relaxation_time_1e10_W_per_m_K2_s": {"300 K": 11, "600 K": 10, "900 K": 9.0}, "doping_at_that_power_factor_per_cm3": {"300 K": 8e+20, "600 K": 1e+21, "900 K": 1e+21}, "seebeck_coefficient_at_that_power_factor_microvolt_per_K": {"300 K": -186, "600 K": -207, "900 K": -229}, "gap_of_these_bands_eV": 5.31}, "structure": {"cell": {"a": 6.092, "b": 15.35, "c": 6.347}, "sites": [["Na", "4c", 0, 0.1797, 0.25], ["Sc", "4c", 0, 0.4289, 0.25], ["Cl", "8d", 0.2298, 0.4498, 0.574], ["Cl", "8d", 0.239, 0.3205, 0.1038]], "relaxed_in": "r²SCAN+rVV10", "starting_structure": "a measured one from the Crystallography Open Database"}, "ground_state": {"method": "r²SCAN+rVV10", "program": "dft", "energy_above_hull_meV_per_atom": 1, "magnetic_order": "none"}, "notes_on_the_results": {"notes": ["The electrons are so heavy that they may hop rather than move in bands, which the calculation assumes.", "The bands are r²SCAN's, corrected by a fit to HSE06's own levels at 32 k-points. Near the edges the fit misses a point that is left out of it by about 3 meV, on average.", "The bands have a gap of 5.31 eV, against a gap of 4.23 eV in r²SCAN with spin–orbit coupling.", "The sums count the calculated bands' states within 1.2 eV of the band edges, with BoltzTraP2's limit on the Fermi function's argument (fd._FD_XMAX) set to 60. For the second set, our script finds the mean squared velocity at each energy in bins of 0.005 meV, on up to eight randomly shifted k-meshes.", "BoltzTraP2 interpolated the bands from 162 k-points that symmetry leaves distinct, and misses further points near the edges by about 4 meV. The crystal's lattice planes lie up to 15.3 Å apart, so each k-point near a band edge was put on a line of 16 across the zone, at right angles to those planes. As a check, the sums were repeated with lines of half as many, and with a Fourier series that is smoother from one line to the next, each time with other random shifts. That changes the given tables of Seebeck coefficients and conductivities by 2% or less, with a coefficient's size taken as at least 86 μV/K and at most 500. Any that it changes by over 5%, or doesn't give, is null, as is an axis's coefficient wherever its conductivity is. So is any mass or power factor that rests on one, or itself changes by over 10%, or whose best doping isn't settled.", "The values without an axis are for grains of all orientations side by side. It can conduct under 5% as well along b as it does at best, so the coefficient there is of little use.", "The highest power factor is sought among the dopings of 10¹⁷ to 10²¹ per cm³ that give the coefficient the carriers' own sign, and leave the Fermi level within 0.5 eV of the gap. At 600 and 900 K it is still rising at one of those limits.", "The remaining notes are on the crystal's structure and ground state.", "Learned potentials relaxed some other structures of this formula and put them higher, and DFT didn't calculate them, so one may still be lower."]}, "run_times": {"this_property": ["r²SCAN single point (24 atoms, 18 k-points): 14 s on 4 vCPUs (AMD EPYC).", "r²SCAN single point (24 atoms, 72 k-points): 11 s on 16 vCPUs (AMD EPYC).", "r²SCAN single point with band energies, 3 runs (24 atoms, 18 k-points): from 10 s (bands at 17 k-points) to 16 s (bands at 49 k-points) on 16 vCPUs (AMD EPYC), summing to 38 s.", "r²SCAN+SOC single point with band energies, 3 runs (24 atoms, 18 k-points): from 26 s (bands at 5 k-points) to 82 s (bands at 47 k-points) on 16 vCPUs (Intel Xeon), summing to 3.0 min.", "Gaussian-process model of a hybrid's correction to the bands, 3 runs: 2 s each on 4 vCPUs (AMD EPYC), summing to 6 s.", "HSE06+SOC single point with band energies, 3 runs (24 atoms, 8 k-points, bands at 9 k-points, light settings): 2.2 to 3.4 min each on 32 vCPUs, summing to 8.4 min.", "r²SCAN+SOC single point with band energies, 2 runs (24 atoms, 18 k-points): 74 s (bands at 70 k-points) and 3.5 min (bands at 69 k-points) on 16 vCPUs (Intel Xeon).", "BoltzTraP2, band interpolation and Boltzmann transport, 3 runs (24 atoms, 36 bands): from 25 s (90 irreducible k-points) to 33 s (162 irreducible k-points) on 4 vCPUs (AMD EPYC), summing to 90 s.", "Together these used 6.9 vCPU-hours."]}}